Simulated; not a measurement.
{"formula": "YPdSb", "space_group": "P6_3mc", "property": "relaxed structure and formation energy", "method": {"name": "r²SCAN", "program": "dft", "known_error": "On compounds other than oxides and halides in our tests, it missed measured formation enthalpies by 0.06 eV per atom and volumes by 1.6% on average. Its competing phases and elements may have used any of our builds. Put on one zero, their energies agreed within 0.13 meV per atom in nine of ten, but about one magnetic run in fifty ended in another state."}, "notes": ["A learned potential took the relaxation's first steps, and DFT finished it. No distortion of lower symmetry was looked for, except any that an order of spins or orbitals brings, so the crystal may be unstable against one.", "The values with spin–orbit coupling rest on a further run, with no atom moved. All the others leave it out.", "The hull is built from a list of measured and predicted phases of these elements, in the same method. Most of those were relaxed by a learned potential and then loosely by DFT, which in a few left the potential's cell as it was.", "In our tests the cohesive energies of 22 transition metals missed by 0.4 eV per atom on average, and a compound carries its elements' errors in proportion.", "The states at the Fermi level are averaged over about 0.1 eV.", "The formation energy is relative to hcp Y (ferromagnetic in r²SCAN, unlike the real metal; the moments lower that metal by about 40 meV per Y atom), fcc Pd (ferromagnetic in r²SCAN, unlike the real metal; the moments lower that metal by about 10 meV per Pd atom) and rhombohedral Sb."], "structure": {"cell": {"a": 4.575, "c": 7.451}, "sites": [["Y", "2a", 0, 0, 0], ["Pd", "2b", "1/3", "2/3", 0.1654], ["Sb", "2b", "1/3", "2/3", 0.7735]], "relaxed_in": "r²SCAN", "before_relaxation": {"source": "a calculated one from the Alexandria database", "space_group": "P6_3mc", "cell": {"a": 4.606, "c": 7.426}, "sites": [["Y", "2a", 0, 0, 0], ["Pd", "2b", "1/3", "2/3", 0.1696], ["Sb", "2b", "1/3", "2/3", 0.7736]]}}, "values": {"formation_energy_eV_per_atom": -1.189, "energy_above_hull_meV_per_atom": 56, "cohesive_energy_eV_per_atom": 4.78, "band_gap_eV": 0.0, "states_at_fermi_level_per_eV_per_atom": 0.07, "unenhanced_sommerfeld_coefficient_mJ_per_K2_per_mol_of_atoms": 0.17, "density_g_per_cm3": 7.8, "volume_Å3_per_atom": 22.51, "magnetic_order": "none", "formation_energy_with_spin_orbit_eV_per_atom": -1.185, "band_gap_with_spin_orbit_eV": 0.0, "states_at_fermi_level_with_spin_orbit_per_eV_per_atom": 0.07, "dimensions_of_bonding": 3, "is_polar": true, "nearest_neighbours_Å": {"Pd–Sb": 2.76, "Y–Pd": 2.91}, "neighbours": {"Y": "6 Pd (3 at 2.91 and 3 at 3.63 Å), 6 Sb (3 at 3.13 and 3 at 3.34 Å) and 2 Y at 3.73 Å", "Pd": "4 Sb (3 at 2.76 and 1 at 2.92 Å) and 6 Y (3 at 2.91 and 3 at 3.63 Å)", "Sb": "4 Pd (3 at 2.76 and 1 at 2.92 Å) and 6 Y (3 at 3.13 and 3 at 3.34 Å)"}, "lowest_mixture_of_other_formulas": [{"formula": "Y3Pd8Sb4", "space_group": "Fm-3m", "share_of_atoms": 0.455, "formation_energy_eV_per_atom": -0.885, "structure_is_from": "the Materials Project"}, {"formula": "YSb", "space_group": "Fm-3m", "share_of_atoms": 0.424, "formation_energy_eV_per_atom": -1.399, "structure_is_from": "the Materials Project"}, {"formula": "YPd3", "space_group": "Pm-3m", "share_of_atoms": 0.121, "formation_energy_eV_per_atom": -0.883, "structure_is_from": "the Materials Project"}], "energy_above_that_mixture_meV_per_atom": -85}, "notes_on_the_results": {"notes": ["The crystal lies 56 meV per atom above another structure of this formula, one from the Materials Project in space group F-43m. That structure has a formation energy of −1.244 eV per atom and 23.7 Å³ per atom, and is listed with 3 atoms in its primitive cell. On its own mesh of k-points, that structure's gap is 0.3 eV in r²SCAN (a full calculation, which looks between those k-points, may find it up to 1 eV narrower, or closed).", "The relaxed crystal is itself among the listed phases, one built by analogy with a form of TbPdSb.", "No lower state came from starting with parallel spins.", "It has no gap, as the valence and conduction bands overlap, by at least 0.43 eV.", "With spin–orbit coupling it has no gap, as the valence and conduction bands overlap by at least 0.58 eV. Without it there is none, as they overlap by at least 0.43 eV. The two overlaps come from different k-points, so a change in them needn't all be the coupling's."]}, "run_times": {"relaxation_and_ground_state": ["The learned potential PET-MAD, first guess at the structure, which DFT may not use (6 atoms): 11 s on 4 vCPUs (AMD EPYC).", "r²SCAN single point, 5 runs (6 atoms): from 9 s (75 k-points, spin-polarised) to 23 s (847 k-points) on 4 vCPUs (Intel Xeon), summing to 79 s.", "r²SCAN relaxation (6 atoms, 320 k-points, 5 steps): 18 s on 4 vCPUs (Intel Xeon).", "r²SCAN single point with band energies, 2 runs (6 atoms, 486 k-points): 12 s (bands at 17 k-points) and 27 s (bands at 138 k-points) on 4 vCPUs (Intel Xeon).", "r²SCAN single point with band energies (6 atoms, 486 k-points, bands at 426 k-points): 8 s on 16 vCPUs (AMD EPYC).", "r²SCAN single point with density of states (6 atoms, 196 k-points, 1,568-point k-mesh for the density of states): 35 s on 4 vCPUs (Intel Xeon).", "r²SCAN+SOC single point with density of states (6 atoms, 196 k-points, 1,568-point k-mesh for the density of states): 17 s on 16 vCPUs (AMD EPYC).", "r²SCAN+SOC single point with band energies (6 atoms, 196 k-points, bands at 10 k-points): 21 s on 4 vCPUs (Intel Xeon).", "Together these used 20 vCPU-minutes."]}}